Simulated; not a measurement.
{"material": "amorphous B₆₀H₄₀ at 1.435 g/cm³", "nominal_atomic_percent": {"B": 60.0, "H": 40.0}, "how_its_cells_were_made": "Learned potentials (NEPs) cooled 6 melts of about 140 atoms (starting temperature 1800 to 2400 K) at 4 to 77 K/ps, at the stated density. Of several coolings of each, the amorphous one of lowest energy was annealed by the learned potential PET-MAD. The amorphous ones were 6 from NEP89. VASP, in r²SCAN+rVV10 without spin, then relaxed each glass's atoms at 0 K. Springs hindered gas molecules from forming while it was hot. The density is an input. So fast a quench leaves far more dangling bonds than a real film has, and the composition may really crystallise or unmix.", "cell": "Number 2 of 5. One cell's values scatter about the glass's.", "atoms_in_the_cell": {"B": 84, "H": 56}, "structure": {"method": "A learned potential's quench, last relaxed in r²SCAN+rVV10 by our DFT code.", "cubic_cell_side_angstrom": 10.373, "positions_angstrom": {"B": [[9.43, 7.65, 4.63], [9.81, 6.55, 8.45], [1.36, 8.7, 3.14], [5.77, 3.2, 5.26], [9.33, 5.64, 9.96], [8.26, 0.34, 7.74], [6.54, 2.72, 1.9], [6.24, 4.36, 2.55], [1.19, 9.17, 5.99], [9.19, 9.45, 4.22], [2.13, 2.69, 1.95], [2.06, 4.11, 7.82], [6.01, 7.12, 1.49], [1.4, 0.58, 5.09], [4.48, 6.45, 1.32], [4.28, 4.85, 2.15], [3.71, 2.28, 2.65], [10.33, 9.89, 2.85], [3.69, 5.15, 3.88], [9.93, 8.25, 3.07], [10.27, 10.24, 5.36], [6.48, 7.86, 0.1], [6.03, 1.6, 4.58], [4.22, 0.81, 1.82], [2.31, 9.53, 4.55], [2.42, 2.98, 0.22], [3.99, 6.89, 4.16], [7.37, 2.78, 4.66], [0.38, 3.72, 7.82], [8.74, 9.13, 7.17], [9.72, 8.84, 5.85], [4.75, 7.69, 2.69], [2.25, 5.4, 9.01], [5.83, 5.36, 1.28], [10.26, 4.3, 0.15], [6.69, 4.49, 4.2], [6.95, 9.64, 7.21], [5.05, 4.24, 4.01], [5.39, 8.93, 9.42], [7.14, 7.8, 8.97], [4.94, 2.36, 1.29], [0.41, 7.43, 5.7], [1.35, 3.98, 9.55], [1.76, 1.43, 0.77], [5.33, 5.78, 4.99], [9.06, 3.65, 8.02], [8.25, 8.88, 9.98], [6.72, 9.64, 0.16], [1.27, 6.76, 8.51], [2.14, 5.78, 7.32], [10.14, 3.04, 9.26], [3.6, 3.51, 1.37], [6.61, 7.55, 2.99], [7.81, 0.27, 9.53], [5.4, 1.76, 2.9], [1.54, 0.21, 3.39], [4.57, 1.08, 0.1], [6.64, 0.79, 8.13], [4.12, 2.78, 10.17], [9.63, 5.11, 7.08], [4.51, 2.54, 4.25], [0.77, 5.79, 9.99], [7.66, 3.4, 3.03], [9.27, 9.65, 8.72], [0.52, 6.37, 6.99], [7.15, 1.73, 3.23], [0.09, 0.86, 4.01], [1.8, 7.97, 4.75], [0.98, 4.7, 6.57], [0.52, 7.08, 4.0], [7.15, 6.01, 2.39], [2.96, 1.48, 9.81], [6.96, 6.35, 4.16], [2.55, 0.98, 2.29], [8.75, 4.01, 9.69], [8.55, 5.24, 8.49], [3.07, 0.25, 0.71], [3.42, 6.29, 2.67], [5.55, 7.46, 4.41], [5.71, 0.25, 9.54], [5.33, 9.96, 8.01], [5.9, 8.31, 7.77], [7.49, 7.92, 7.28], [8.84, 7.99, 8.46]], "H": [[5.26, 5.66, 6.16], [7.45, 7.03, 6.51], [0.65, 1.08, 0.59], [3.05, 7.34, 4.97], [9.92, 10.24, 1.79], [7.8, 3.59, 10.24], [8.92, 8.59, 0.54], [9.41, 7.79, 2.12], [8.37, 3.0, 7.33], [3.29, 5.53, 9.53], [5.99, 0.6, 5.24], [0.97, 4.29, 5.45], [5.66, 8.38, 5.15], [8.82, 6.36, 0.38], [5.51, 3.41, 6.4], [1.98, 8.39, 2.18], [7.05, 2.43, 0.88], [3.55, 2.24, 4.89], [4.36, 8.46, 9.78], [1.64, 9.28, 7.08], [4.31, 10.18, 7.44], [4.36, 8.8, 2.49], [5.08, 7.58, 7.32], [8.27, 6.85, 4.66], [6.62, 9.78, 1.34], [6.45, 1.9, 7.76], [8.98, 5.11, 6.08], [8.27, 5.87, 2.09], [10.35, 4.05, 1.3], [2.88, 3.27, 7.6], [8.24, 1.15, 10.2], [10.29, 1.88, 9.41], [1.64, 7.86, 8.78], [0.66, 6.0, 3.53], [7.42, 5.55, 8.22], [3.87, 6.72, 0.36], [1.92, 1.38, 5.79], [8.07, 9.8, 4.21], [2.3, 6.44, 2.35], [2.66, 1.19, 8.7], [8.29, 2.65, 5.39], [9.92, 1.88, 3.78], [6.84, 6.8, 9.74], [2.86, 9.47, 0.51], [1.09, 6.41, 0.58], [3.49, 9.63, 4.67], [7.33, 8.49, 2.98], [2.72, 4.69, 4.37], [8.73, 3.73, 2.66], [1.36, 3.24, 2.66], [6.11, 4.92, 0.21], [3.09, 6.23, 6.76], [8.77, 1.25, 7.18], [10.37, 9.99, 8.99], [4.73, 3.4, 9.36], [7.88, 0.86, 2.91]]}}, "density": {"method": "It's an input.", "g_per_cm3": 1.43}, "pressure": {"method": "The static pressure at that density, in r²SCAN+rVV10 by our DFT code.", "known_error": "It was within 1.5 GPa of VASP's in 19 films. It depends on the quench, and isn't a prediction of a deposited film's stress.", "gpa": 2.3}, "thermal_conductivity": {"method": "Calculated by the harmonic theory of Allen and Feldman, in r²SCAN+rVV10 without spin, by our plane-wave PAW DFT code. That relaxed the cell's atoms again at its volume, to 0.003 eV/Å, and found its force constants by perturbation theory, at 500 eV and the k-point (¼, ¼, ¼). They were interpolated to 4×4×4 wavevectors, with the long-ranged forces of the Born charges. A mode's diffusivity sums its couplings to the others by the heat flux, and we gave that sum's delta function a Gaussian's standard deviation of 1.9 meV, which is four spacings of the lower half of the modes. The modes have Bose–Einstein statistics, and the structure is frozen at every temperature. Anharmonicity, the long free paths of sound waves, any electrons' heat and a film's interfaces are left out.", "known_error": "It failed its check, and can read far too low. For 17 films of silicon nitride, silicon and carbon at room temperature, it gave a median 0.7 of the measured value, and 0.4 to 1.0 for eight in ten. It told them apart no better than one constant does. Hydrogenated silicon came out at a third of the measured value, and a bulk diamond-like carbon at under a tenth. Three carbon films read 0.8 to 1.5 at room temperature, and 0.4 to 0.9 at 100 K.", "cautions": ["Some of these results are doubtful; see the notes after them."], "at_300_k_w_per_m_k": 0.409, "along_x_y_and_z_at_300_k_w_per_m_k": [0.396, 0.437, 0.394], "by_temperature_w_per_m_k": {"100 K": 0.203, "150 K": 0.261, "200 K": 0.313, "250 K": 0.364, "300 K": 0.409, "400 K": 0.48, "500 K": 0.528, "600 K": 0.56}, "notes_on_the_results": {"cautions": ["In this cell, halving or doubling the Gaussian changes the value at 100 K by 17%."]}}, "dielectric_response": {"method": "Perturbation theory in r²SCAN+rVV10 by our DFT code, on a shifted 2×2×2 mesh, with the ions' part from the harmonic modes at Γ. One soft mode can dominate that part in a cell.", "known_error": "These weren't checked against measurements, and defect levels in a quenched cell's gap can inflate them. In 16 cells the electronic constant was a median 7% above that of a method in VASP, and the static one 11%.", "electronic_dielectric_constant": 5.35, "static_dielectric_constant": 6.82, "mean_born_charges_e": {"B": 0.13, "H": -0.19}}, "notes_on_the_results": {"remarks": ["At this density 1 of the 6 melts ended with a large hole, or with no network that runs through the cell in all three directions, and is left out."]}, "run_times": ["r²SCAN+rVV10 relaxation, perturbation theory with a field and Allen–Feldman sums in our DFT code (140 atoms): 646 s on 16 vCPUs (AMD EPYC)."]}